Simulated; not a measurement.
{"formula": "Rh2GaAl", "space_group": "Pmma", "property": "Bader charges", "method": {"name": "r²SCAN, with Bader's analysis of the density", "program": "our DFT code", "known_error": "In our tests on over 100 crystals, our DFT code's and VASP's mean charges of an element differed by 0.01 e in the median, and by about 0.3 e at most, in perchlorates, where our DFT code's match a calculation with all the electrons."}, "notes": ["Sites are numbered by element in the order of the structure's list, and are given only where an element's atoms differ by 0.05 e or more.", "A Bader charge is not an oxidation state: in a salt it's usually smaller, and in an alloy it also counts how the atoms share the space.", "Our own script averages the atoms' charges, and gives any maximum of the density on a bond between two like atoms of a non-metal or metalloid to those atoms.", "Electrons between the atoms, as in an electride, count as an atom's unless the density has a maximum there."], "values": {"mean_charges_e": {"Rh": -1.37, "Ga": 0.65, "Al": 2.09}, "charges_of_unlike_sites_e": {"Rh1": -1.72, "Rh2": -1.02}, "mean_basin_volumes_Å3": {"Rh": 18.8, "Ga": 10.8, "Al": 5.0}}, "structure": {"cell": {"a": 4.222, "b": 2.989, "c": 8.466}, "sites": [["Rh", "2e", 0.25, 0, 0.1234], ["Rh", "2e", 0.25, 0, 0.6263], ["Ga", "2f", 0.25, 0.5, 0.3727], ["Al", "2f", 0.25, 0.5, 0.8765]], "relaxed_in": "r²SCAN", "starting_structure": "a calculated one from the Alexandria database"}, "ground_state": {"method": "r²SCAN", "program": "our DFT code", "energy_above_hull_meV_per_atom": 0, "magnetic_order": "none"}, "run_times": {"this_property": ["Our DFT code, r²SCAN single point with Bader charges (8 atoms, 840 k-points): 24 s on 4 vCPUs (Intel Xeon)."]}}